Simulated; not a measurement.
{"kind": "a ferroelectric domain wall's energy and its barrier to moving", "material": "AlN", "phase": "wurtzite (P6₃mc), whose non-polar parent has flat hexagonal layers. That phase is assumed, and needn't be the stable one, nor switch in practice", "condition": "a bulk crystal strained across its polar axis, by +3% in both directions, with c relaxed, as in a film", "wall": "180° wall on (31-40), an IDB* with a kink every 3½ cells, whose step moves those kinks", "method": "Plane-wave PAW DFT at 0 K, with no applied field and no zero-point energy, in our DFT code, whose builds are named with the runs below. The main method is r²SCAN+rVV10, on whose forces the structures were relaxed. The periodic cell has 140 sites and two walls, and is 27 Å long. Its first two vectors are the single domain's, and its third was free, under that domain's own stress, so that the energies are enthalpies. The two domains were joined at a plane and relaxed, from 3 starts. The learned potential PET-MAD then relaxed 15 shaken or shifted copies of one wall, and found no other low form that passed our tests. The step is a climbing elastic band of 7 images, on which one wall moves by 0.77 Å to its next like place, everywhere at once. PET-MAD relaxed 4 starting paths, and DFT 1 of them, with steps that the potential proposed. All that was done again in r²SCAN and PBEsol, each from its own relaxed crystal. The values in LDA and HSE06 are single points on the main method's structures, stretched to each one's own lattice, which tend to agree better than separate relaxations would. Our DFT code's energies are on a 4×2×1 k-mesh through Γ, where the relaxations had it shifted, at a cutoff of 540 eV (510 in HSE06). Its search for lower electronic states was on for each of those points, which were closed shells, without spin. A real wall moves far more easily, by small nuclei and with the help of heat.", "numerical_checks": "In a few early wurtzites and PbTiO₃, VASP's wall energies and barriers on the same structures lay within 3% of these. In 19 walls a search three times as wide changed no energy by over 0.1%, and lowered no barrier by over 3.4 mJ/m² (7%). In short cells of 17 wurtzites and PbTiO₃ the RPA's wall energies lay 3 to 14% over r²SCAN's, and its barriers within 9%. In AgI, CuI and CuBr its energies were 25 to 290% higher, and its barriers up to 41%. In nine fluorites its energies lay within 3%, but for the Pbca wall's, which were about 10 mJ/m² (35 to 71%) lower, and its barriers were up to 54% higher. In longer cells GaN's values moved by under 1%, and the energy and barrier of PbTiO₃'s 90° wall by 1.5 and 11%.", "series": ["The 180° wall on (31-40), an IDB* with a kink every 3½ cells, whose step moves those kinks, in bulk AlN that is strained across its polar axis, changing the biaxial strain"], "lab_check": "No measured barrier or binding energy was found, nor any directly measured wall energy, so those are unchecked. The main method met five of six marks on walls' structure and gap, which were set beforehand. At GaN's (10-10) wall one domain's Ga layers lie 7.5 pm along c from the other's N layers, against a measured 8 ± 1 (7% less), and the wall expands by 4.7 pm, against 0 ± 4, which is the miss (1.7% of the planes' spacing; Labat et al., doi:10.1021/acsnano.5b03857). That plane is lower than (11-20), as is seen. The gap there is unchanged within 0.4%, where luminescence suggests a fall of 0.55% (arXiv:1607.04036). That met its mark only barely, so small changes of a gap shouldn't be trusted. In GaN with 31% Sc, the steps between facing columns are 2% larger for the metals, and 15% smaller for N, than those imaged in a film that its authors modelled at that share (arXiv:2312.08645).", "wall_energy_mJ_per_m2": {"r²SCAN+rVV10": 244.1, "r²SCAN": 233.8, "PBEsol": 237.4, "LDA": 250.1, "HSE06": 237.0}, "barrier_to_one_step_mJ_per_m2": {"r²SCAN+rVV10": 106.5, "r²SCAN": 108.1, "PBEsol": 94.5, "LDA": 99.0, "HSE06": 105.1}, "agreement": "The methods agree on the sign of the wall's energy, and span 7% of the largest value. The methods agree on the sign of the barrier, and span 13% of the largest value.", "frame": "The wall lies in the xy plane, with the domain A above it and B below, and a step moves it upwards, so that B grows. From the non-polar parent, A's cations are shifted against its anions towards +x, and B's towards −x, and at a 90° wall both towards +z as well. A row is a line of atoms along x.", "in_r²SCAN+rVV10": {"single_domain": {"lattice_Å": {"a": 3.197, "c": 4.882}, "tensile_stress_GPa": {"a": 12.9, "c": 0.0}, "change_of_polarisation_as_the_wall_passes_by_Berry_phases_µC_per_cm2": 241.7}, "expansion_across_the_wall_pm": 4, "offset_of_A's_cation_lattice_from_B's_along_x_and_y_pm": [64, 0], "rows_across_the_wall": {"columns": "element, height above the wall (Å), shift along x (Å) from the middle of its three anions in the basal plane and the two along c", "rows": ["Al -6.3 -0.536", "Al -6.0 -0.536", "Al -5.5 -0.536", "Al -5.2 -0.535", "Al -4.7 -0.538", "Al -4.5 -0.535", "Al -4.0 -0.539", "Al -3.7 -0.537", "Al -3.2 -0.538", "Al -2.9 -0.536", "Al -2.4 -0.538", "Al -2.2 -0.535", "Al -1.7 -0.433", "Al -1.4 -0.536", "Al -0.9 -0.433", "Al -0.6 -0.432", "Al -0.1 -0.433", "Al 0.1 0.433", "Al 0.6 0.432", "Al 0.9 0.433", "Al 1.4 0.536", "Al 1.7 0.433", "Al 2.2 0.535", "Al 2.4 0.538", "Al 2.9 0.536", "Al 3.2 0.538", "Al 3.7 0.537", "Al 4.0 0.539", "Al 4.5 0.535", "Al 4.7 0.538", "Al 5.2 0.535", "Al 5.5 0.536", "Al 6.0 0.536", "Al 6.3 0.536", "Al 6.8 0.536"]}, "bonds_and_charges": {"about": "An ion's neighbours are the counter-ions within 1.27 times the mean of its three shortest bonds.", "in_a_domain": {"Al": {"ions_by_number_of_neighbours": {"4": 2}, "shortest_mean_longest_bond_Å": [1.905, 1.918, 1.922], "least_and_most_Bader_charge": [2.5, 2.5]}, "N": {"least_and_most_Bader_charge": [-2.5, -2.5]}}, "within_2.9_Å_of_the_wall": {"Al": {"ions_by_number_of_neighbours": {"4": 14}, "shortest_mean_longest_bond_Å": [1.894, 1.914, 1.932], "least_and_most_Bader_charge": [2.5, 2.5]}, "N": {"least_and_most_Bader_charge": [-2.5, -2.49]}}, "the_same_at_the_top_of_the_step": {"Al": {"ions_by_number_of_neighbours": {"4": 15}, "shortest_mean_longest_bond_Å": [1.882, 1.92, 2.329], "least_and_most_Bader_charge": [2.49, 2.5]}, "N": {"least_and_most_Bader_charge": [-2.51, -2.48]}}}, "step": {"wall's_area_in_the_cell_Å2": 56.3, "images'_energies_meV": [0, 133, 327, 374, 299, 374, 323, 130, 0], "share_of_the_step's_dipole_by_formal_charges": [0.0, 0.11, 0.23, 0.33, 0.5, 0.67, 0.77, 0.89, 1.0], "furthest_move": "Al, by 0.61 Å", "order": "The cell's 2 moving rows go one after another.", "field_that_would_tilt_every_image_below_the_start_to_first_order_MV_per_cm": 21.0}}, "in_r²SCAN": {"lattice_Å": {"a": 3.2, "c": 4.89}, "tensile_stress_GPa": {"a": 12.9, "c": 0.0}, "change_of_polarisation_as_the_wall_passes_by_Berry_phases_µC_per_cm2": 241.9}, "in_PBEsol": {"lattice_Å": {"a": 3.206, "c": 4.883}, "tensile_stress_GPa": {"a": 11.9, "c": 0.0}, "change_of_polarisation_as_the_wall_passes_by_Berry_phases_µC_per_cm2": 237.9}, "band_edges": {"about": "On the k-mesh, with the potentials lined up in the middles of the domains.", "r²SCAN+rVV10": {"gap_of_a_single_domain_eV": 4.259, "gap_of_the_cell_with_walls_eV": 4.158, "shifts_of_its_valence_and_conduction_edges_eV": [0.07, -0.03]}, "HSE06": {"gap_of_a_single_domain_eV": 4.992, "gap_of_the_cell_with_walls_eV": 4.892, "shifts_of_its_valence_and_conduction_edges_eV": [0.07, -0.03]}}, "structure_in_r²SCAN+rVV10": {"about": "The atoms within 5.5 Å of the plane where the domains were joined, in Å.", "cell": [[4.882, 0.0, 0.0], [0.0, 11.526, 0.0], [0.0, 6.652, 26.949]], "atoms": ["Al -0.246 0.348 -5.263", "N 2.731 0.348 -5.264", "Al 2.194 2.122 -4.756", "N 0.290 2.122 -4.753", "Al -0.246 8.770 -4.495", "N 2.731 8.769 -4.497", "Al 2.192 -0.984 -3.990", "N 0.290 -0.983 -3.985", "Al -0.247 5.668 -3.731", "N 2.731 5.665 -3.730", "Al 2.193 7.438 -3.221", "N 0.289 7.439 -3.216", "Al -0.247 2.562 -2.958", "N 2.733 2.567 -2.964", "Al 2.192 4.336 -2.447", "N 0.292 4.335 -2.451", "Al -0.248 -0.538 -2.187", "N 2.735 -0.542 -2.197", "Al 2.211 1.227 -1.709", "N 0.279 1.228 -1.700", "Al -0.249 7.890 -1.419", "N 2.735 7.884 -1.428", "Al 2.211 9.650 -0.937", "N 0.280 9.654 -0.929", "Al -0.231 4.809 -0.674", "N 2.722 4.795 -0.672", "Al 2.210 6.547 -0.167", "N 0.281 6.558 -0.159", "Al 0.381 1.686 0.167", "N 2.310 1.675 0.159", "Al 2.822 3.424 0.673", "N -0.130 3.438 0.672", "Al 0.380 10.109 0.937", "N 2.312 10.105 0.930", "Al 2.840 0.343 1.419", "N -0.144 0.349 1.428", "Al 0.381 7.006 1.709", "N 2.312 7.005 1.700", "Al 2.839 8.771 2.187", "N -0.144 8.774 2.198", "Al 0.399 3.897 2.447", "N 2.299 3.898 2.451", "Al 2.838 5.671 2.957", "N -0.142 5.666 2.964", "Al 0.398 0.795 3.221", "N 2.302 0.793 3.216", "Al 2.838 2.565 3.731", "N -0.139 2.567 3.730", "Al 0.399 9.217 3.991", "N 2.302 9.216 3.985", "Al 2.837 10.989 4.496", "N -0.139 10.990 4.498", "Al 0.397 6.111 4.756", "N 2.301 6.111 4.753", "Al 2.837 7.885 5.263", "N -0.140 7.885 5.265"]}, "run_times": ["r²SCAN+rVV10 relaxation of the unit cell in our DFT code, with starts or steps proposed by the learned potential PET-MAD, and its Berry phases, 2 runs (4 atoms): 26 to 29 s each on 8 vCPUs (AMD EPYC).", "r²SCAN+rVV10 relaxations and elastic bands of a clean wall in our DFT code, with starts or steps proposed by the learned potential PET-MAD (140 atoms): 1,048 s on 8 vCPUs (AMD EPYC).", "r²SCAN+rVV10 single points in our DFT code, with a search for lower electronic states (140 atoms): 109 s on 8 vCPUs (AMD EPYC).", "LDA relaxation of the unit cell in our DFT code, with starts or steps proposed by the learned potential PET-MAD, and its Berry phases, 2 runs (4 atoms): 17 to 18 s each on 8 vCPUs (AMD EPYC).", "LDA single points in our DFT code, with a search for lower electronic states (140 atoms): 60 s on 8 vCPUs (AMD EPYC).", "HSE06 relaxation of the unit cell in our DFT code, with starts or steps proposed by the learned potential PET-MAD, 2 runs (4 atoms): 19 to 21 s each on 8 vCPUs (AMD EPYC).", "HSE06 single points in our DFT code, with a search for lower electronic states (140 atoms): 45 s on one H200.", "r²SCAN relaxation of the unit cell in our DFT code, with starts or steps proposed by the learned potential PET-MAD, and its Berry phases, 2 runs (4 atoms): 22 to 31 s each on 8 vCPUs (AMD EPYC).", "r²SCAN relaxations and elastic bands of a clean wall in our DFT code, with starts or steps proposed by the learned potential PET-MAD (140 atoms): 1,475 s on 8 vCPUs (AMD EPYC).", "r²SCAN single points in our DFT code, with a search for lower electronic states (140 atoms): 86 s on 8 vCPUs (AMD EPYC).", "PBEsol relaxation of the unit cell in our DFT code, with starts or steps proposed by the learned potential PET-MAD, and its Berry phases, 2 runs (4 atoms): 20 to 22 s each on 8 vCPUs (AMD EPYC).", "PBEsol relaxations and elastic bands of a clean wall in our DFT code, with starts or steps proposed by the learned potential PET-MAD (140 atoms): 691 s on 8 vCPUs (AMD EPYC).", "PBEsol single points in our DFT code, with a search for lower electronic states (140 atoms): 63 s on 8 vCPUs (AMD EPYC)."]}